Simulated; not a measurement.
{"formula": "La5Pd2As", "space_group": "I4/mcm", "property": "relaxed structure and formation energy", "method": {"name": "r²SCAN", "program": "dft", "known_error": "On alloys and other crystals with few anions or none in our tests, it missed measured formation enthalpies by 0.05 eV per atom and volumes by 1.5% on average. Its competing phases and elements may have used any of our builds. Put on one zero, their energies agreed within 0.13 meV per atom in nine of ten, but about one magnetic run in fifty ended in another state."}, "notes": ["A learned potential took the relaxation's first steps, and DFT finished it. No distortion of lower symmetry was looked for, except any that an order of spins or orbitals brings, so the crystal may be unstable against one.", "The hull is built from a list of measured and predicted phases of these elements, in the same method. Most of those were relaxed by a learned potential and then loosely by DFT, which in a few left the potential's cell as it was.", "In our tests the cohesive energies of 22 transition metals missed by 0.4 eV per atom on average, and a compound carries its elements' errors in proportion.", "The states at the Fermi level are averaged over about 0.1 eV.", "A label such as La1 counts that element's sites, in the structure's order.", "The formation energy is relative to double hcp La, fcc Pd (ferromagnetic in r²SCAN, unlike the real metal; the moments lower that metal by about 10 meV per Pd atom) and black As (not its usual form).", "Our list of phases has no other structure of this formula, so none was compared."], "caution": "Some of these results are doubtful; see the notes after them.", "values": {"formation_energy_eV_per_atom": -0.801, "energy_above_hull_meV_per_atom": 98, "cohesive_energy_eV_per_atom": 4.64, "band_gap_eV": 0.0, "states_at_fermi_level_per_eV_per_atom": 1.06, "unenhanced_sommerfeld_coefficient_mJ_per_K2_per_mol_of_atoms": 2.5, "density_g_per_cm3": 7.25, "volume_Å3_per_atom": 28.12, "magnetic_order": "ferromagnetic", "kind_of_order_is_decided_in_this_method": false, "net_moment_μB_per_formula_unit": 0.58, "dimensions_of_bonding": 3, "is_polar": false, "nearest_neighbours_Å": {"Pd–Pd": 3.09, "La–Pd": 3.1, "La–As": 3.33}, "neighbours": {"La1": "4 Pd at 3.21 Å, 2 As at 3.33 Å and 8 La at 3.65 Å", "La2": "3 Pd at 3.10 Å, 2 As at 3.39 Å and 7 La at 3.48 to 3.89 Å", "Pd": "1 Pd at 3.09 Å and 8 La (6 at 3.10 and 2 at 3.21 Å)", "As": "10 La (2 at 3.33 and 8 at 3.39 Å)"}, "lowest_mixture_of_other_formulas": [{"formula": "La7Pd3", "space_group": "P6_3mc", "share_of_atoms": 0.625, "formation_energy_eV_per_atom": -0.534, "structure_is_from": "the Materials Project"}, {"formula": "LaAs", "space_group": "Fm-3m", "share_of_atoms": 0.25, "formation_energy_eV_per_atom": -1.838, "structure_is_from": "the Materials Project"}, {"formula": "LaPd", "space_group": "Cmcm", "share_of_atoms": 0.125, "formation_energy_eV_per_atom": -0.844, "structure_is_from": "the Materials Project"}], "energy_above_that_mixture_meV_per_atom": 98}, "structure": {"cell": {"a": 8.221, "c": 13.316}, "sites": [["La", "4c", 0, 0, 0], ["La", "16l", 0.1592, 0.6592, 0.1459], ["Pd", "8h", 0.3673, 0.8673, 0], ["As", "4a", 0, 0, 0.25]], "relaxed_in": "r²SCAN", "before_relaxation": {"source": "a guess, made by putting other elements into a structure that a learned potential had relaxed, and scaling its cell", "space_group": "I4/mcm", "cell": {"a": 8.089, "c": 13.63}, "sites": [["La", "4c", 0, 0, 0], ["La", "16l", 0.1578, 0.6578, 0.1417], ["Pd", "8h", 0.3655, 0.8655, 0], ["As", "4a", 0, 0, 0.25]]}}, "notes_on_the_results": {"notes": ["The magnetic order is undecided, since the lowest states are too close to rank with confidence. DFT often gives a metal weak moments that the real one lacks, so this one's may not be real."]}, "run_times": {"relaxation_and_ground_state": ["The learned potential PET-MAD, first guess at the structure, which DFT may not use (16 atoms): 10 s on 4 vCPUs (AMD EPYC).", "r²SCAN single point, 7 runs (16 atoms): from 17 s (75 k-points, light settings) to 85 s (75 k-points, spin-polarised, light settings) on 4 vCPUs (Intel Xeon), summing to 5.6 min.", "r²SCAN single point, 4 runs (16 atoms, spin-polarised): from 24 s (75 k-points, light settings) to 62 s (200 k-points) on 16 vCPUs, summing to 2.8 min.", "r²SCAN relaxation (16 atoms, 5×5×5 k-mesh, spin-polarised, 5 steps): 64 s on 16 vCPUs (Intel Xeon).", "r²SCAN single point with band energies (16 atoms, 200 k-points, bands at 59 k-points, spin-polarised): 43 s on 16 vCPUs (AMD EPYC).", "Together these used 97 vCPU-minutes."]}}